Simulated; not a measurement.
{"formula": "Lu3NiGa5", "space_group": "P-62m", "property": "relaxed structure and formation energy", "method": {"name": "r²SCAN", "program": "dft", "known_error": "On alloys and other crystals with few anions or none in our tests, it missed measured formation enthalpies by 0.05 eV per atom and volumes by 1.5% on average. Its competing phases and elements may have used one too. Put on one zero, their energies agreed within 0.13 meV per atom in nine of ten, but about one magnetic run in fifty ended in another state."}, "notes": ["A learned potential took the relaxation's first steps, and DFT finished it. No distortion of lower symmetry was looked for, except any that an order of spins or orbitals brings, so the crystal may be unstable against one.", "The hull is built from a list of measured and predicted phases of these elements, in the same method. Most of those were relaxed by a learned potential and then loosely by DFT, which in a few left the potential's cell as it was.", "In our tests the cohesive energies of 22 transition metals missed by 0.4 eV per atom on average, and a compound carries its elements' errors in proportion.", "The states at the Fermi level are averaged over about 0.1 eV.", "A label such as Ga1 counts that element's sites, in the structure's order.", "Our list of phases has no other structure of this formula, so none was compared."], "values": {"formation_energy_eV_per_atom": -0.71, "energy_above_hull_meV_per_atom": 0, "cohesive_energy_eV_per_atom": 4.25, "band_gap_eV": 0.0, "states_at_fermi_level_per_eV_per_atom": 0.23, "unenhanced_sommerfeld_coefficient_mJ_per_K2_per_mol_of_atoms": 0.55, "density_g_per_cm3": 9.59, "volume_Å3_per_atom": 17.94, "magnetic_order": "none", "dimensions_of_bonding": 3, "is_polar": false, "nearest_neighbours_Å": {"Ni–Ga": 2.6, "Ga–Ga": 2.63, "Lu–Ni": 2.74}, "neighbours": {"Lu": "1 Ni at 2.74 Å, 10 Ga (4 at 2.90, 4 at 3.15 and 2 at 3.16 Å) and 4 Lu at 3.53 Å", "Ni": "6 Ga at 2.60 Å and 3 Lu at 2.74 Å", "Ga1": "3 Ga at 2.63 Å and 6 Lu at 2.90 Å", "Ga2": "2 Ni at 2.60 Å, 4 Ga (2 at 2.63 and 2 at 2.75 Å) and 6 Lu (4 at 3.15 and 2 at 3.16 Å)"}, "lowest_mixture_of_other_formulas": [{"formula": "Lu2NiGa3", "space_group": "P6_3/mmc", "share_of_atoms": 0.667, "formation_energy_eV_per_atom": -0.707, "structure_is_by_analogy": true}, {"formula": "LuGa2", "space_group": "P6/mmm", "share_of_atoms": 0.333, "formation_energy_eV_per_atom": -0.636, "structure_is_by_analogy": true}], "energy_above_that_mixture_meV_per_atom": -27}, "structure": {"cell": {"a": 6.722, "c": 4.126}, "sites": [["Lu", "3f", 0.408, 0, 0], ["Ni", "1a", 0, 0, 0], ["Ga", "2d", "1/3", "2/3", 0.5], ["Ga", "3g", 0.764, 0, 0.5]], "relaxed_in": "r²SCAN", "before_relaxation": {"source": "a calculated one from the Materials Project", "space_group": "P-62m", "cell": {"a": 6.714, "c": 4.129}, "sites": [["Lu", "3f", 0.4069, 0, 0], ["Ni", "1a", 0, 0, 0], ["Ga", "2d", "1/3", "2/3", 0.5], ["Ga", "3g", 0.7635, 0, 0.5]]}}, "notes_on_the_results": {"notes": ["The formation energy is relative to hcp Lu (ferromagnetic in r²SCAN, unlike the real metal; the moments lower it by about 25 meV per atom), ferromagnetic fcc Ni and α-Ga.", "The relaxed crystal is itself among the listed phases, one from the Materials Project, and the Materials Project or the COD lists a sample in its space group.", "No lower state came from starting with parallel or opposed spins.", "Its electrons could fill whole bands, but these overlap the next by at least 1.02 eV."]}, "run_times": {"relaxation_and_ground_state": ["r²SCAN single point, 10 runs: from 13 s (9 atoms, 360 k-points, light settings) to 37 s (18 atoms, 135 k-points, spin-polarised, light settings) on 4 vCPUs (AMD EPYC), summing to 3.5 min.", "r²SCAN single point, 2 runs (18 atoms, spin-polarised, light settings): 24 s (180 k-points) and 25 s (162 k-points) on 16 vCPUs (AMD EPYC).", "r²SCAN relaxation (9 atoms, 324 k-points, 5 steps): 38 s on 4 vCPUs (AMD EPYC).", "r²SCAN relaxation (9 atoms, 768 k-points, 4 steps): 17 s on 16 vCPUs (AMD EPYC).", "r²SCAN single point with band energies (9 atoms, 360 k-points, bands at 134 k-points): 14 s on 16 vCPUs (AMD EPYC).", "Together these used 38 vCPU-minutes."]}}